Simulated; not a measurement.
{"formula": "Cu2HgSnSe2S2", "space_group": "C2", "property": "Seebeck coefficient against doping and temperature", "of": {"carriers": "holes"}, "method": {"name": "Boltzmann equation at a constant relaxation time, on HSE06's bands with spin–orbit coupling, as our own script fitted them to its levels and r²SCAN's", "program": "The DFT code and BoltzTraP2 26.3.1", "known_error": "In our tests on five undoped semimetals at 300 K, it had the wrong sign in two, and missed the measured coefficients by 8 to 79 μV/K, while it gave another, Fe₂VAl, a false gap of about 1 eV. In later tests with the DFT code on ScAs and WSi₂, whose bands overlap by over 1 eV, it had the right signs, and missed their small coefficients by up to 7 μV/K. In our tests on 16 doped crystals with gaps under 1 eV in r²SCAN, it missed 66 measured coefficients by 20 μV/K in the median, and nine in ten by under 70."}, "notes": ["BoltzTraP2 interpolated the bands from 408 k-points that symmetry leaves distinct, and misses further points near the edges by about 4 meV.", "The undoped values hang on the gap, and the coefficient above all on the assumption that electrons and holes have the same relaxation time. At 300 K they hold only for a perfect crystal, since a real one's defects can outnumber so few carriers. At 300 K the coefficient can be tens of μV/K off, since the sums count no state over 18 kT from the Fermi level.", "Each mass is that of one parabolic band with as many holes and the same conductivity or Seebeck coefficient. Those are of the holes alone, and count the undoped crystal's own among them.", "The values without an axis are for grains of all orientations side by side. In so low a symmetry the axes are the conductivity's principal ones, which are found anew at each doping and temperature.", "While one sign of carrier conducts, the coefficient depends on how the relaxation time changes with energy, and not on its length. The second set of values has scattering in proportion to the density of states, which in doped crystals missed measurements by more, nearly always falling short, and sometimes had the wrong sign.", "Doping only moves the Fermi level in the static crystal's bands, which is crude at 10²¹ per cm³. Phonon drag and polarons are left out, and whether the crystal can be so doped or so heated isn't calculated.", "The remaining notes are on the crystal's structure and ground state.", "r²SCAN puts Cu's and Ag's filled d levels too high, so such a compound's gap is typically 0.6 to 1.1 eV too narrow, and can close."], "caution": "Some of these results are doubtful; see the notes after them.", "structure": {"cell": {"a": 12.547, "b": 5.716, "c": 5.73, "beta": 116.69}, "sites": [["Cu", "4c", 0.2502, 0, 0.2793], ["Hg", "2a", 0, 0.4961, 0], ["Sn", "2b", 0, 0.0124, 0.5], ["Se", "4c", 0.1445, 0.7621, 0.8853], ["S", "4c", 0.1389, 0.2444, 0.3974]], "relaxed_in": "r²SCAN", "starting_structure": "a calculated one from the Open Quantum Materials Database"}, "values": {"net_doping_per_cm3": [1e+18, 1e+19, 1e+20, 1e+21], "seebeck_coefficient_microvolt_per_K": {"300 K": [509, 317, 155, 56], "600 K": [535, 438, 252, 104], "900 K": [-85, 422, 311, 142]}, "seebeck_coefficient_with_scattering_by_density_of_states_microvolt_per_K": {"300 K": [397, 213, 81, 31], "600 K": [-370, 288, 163, 57], "900 K": [-274, -289, 178, 80]}, "seebeck_coefficient_by_axis_microvolt_per_K": {"best conducting": {"300 K": [492, 301, 143, 53], "600 K": [533, 422, 238, 98], "900 K": [-80, 416, 298, 136]}, "second": {"300 K": [513, 321, 158, 58], "600 K": [541, 441, 255, 106], "900 K": [-77, 428, 314, 144]}, "third": {"300 K": [538, 344, 173, 60], "600 K": [531, 457, 268, 109], "900 K": [-100, 423, 323, 145]}}, "conductivity_over_relaxation_time_1e18_per_ohm_m_s": {"300 K": [0.043, 0.43, 4.0, 35], "600 K": [0.042, 0.39, 3.8, 34], "900 K": [0.24, 0.39, 3.5, 32]}, "conductivity_over_relaxation_time_by_axis_1e18_per_ohm_m_s": {"best conducting": {"300 K": [0.06, 0.59, 5.1, 37], "600 K": [0.051, 0.47, 4.4, 36], "900 K": [0.25, 0.44, 3.9, 34]}, "second": {"300 K": [0.042, 0.41, 4.0, 36], "600 K": [0.042, 0.38, 3.8, 35], "900 K": [0.23, 0.4, 3.6, 33]}, "third": {"300 K": [0.028, 0.28, 3.0, 32], "600 K": [0.034, 0.3, 3.1, 31], "900 K": [0.22, 0.34, 3.0, 30]}}, "undoped_seebeck_coefficient_microvolt_per_K": {"300 K": -623, "600 K": -292, "900 K": -183}, "undoped_seebeck_coefficient_with_scattering_by_density_of_states_microvolt_per_K": {"300 K": -805, "600 K": -382, "900 K": -244}, "undoped_seebeck_coefficient_by_axis_microvolt_per_K": {"best conducting": {"300 K": -587, "600 K": -283, "900 K": -182}, "second": {"300 K": -623, "600 K": -288, "900 K": -178}, "third": {"300 K": -667, "600 K": -306, "900 K": -189}}, "undoped_conductivity_over_relaxation_time_1e18_per_ohm_m_s": {"300 K": 9.6e-05, "600 K": 0.033, "900 K": 0.3}, "undoped_conductivity_over_relaxation_time_by_axis_1e18_per_ohm_m_s": {"best conducting": {"300 K": 0.00011, "600 K": 0.037, "900 K": 0.32}, "second": {"300 K": 9.2e-05, "600 K": 0.032, "900 K": 0.29}, "third": {"300 K": 8.6e-05, "600 K": 0.031, "900 K": 0.28}}, "undoped_carriers_of_each_sign_per_cm3": {"300 K": 260000000000000.0, "600 K": 1.1e+17, "900 K": 1.2e+18}, "fermi_level_below_the_valence_band_top_eV": {"300 K": [-0.08, -0.01, 0.07, 0.24], "600 K": [-0.23, -0.11, 0.02, 0.22], "900 K": [-0.36, -0.23, -0.04, 0.2]}, "conductivity_mass_in_electron_masses": {"300 K": [0.65, 0.66, 0.7, 0.81], "600 K": [0.73, 0.73, 0.75, 0.83], "900 K": [0.79, 0.79, 0.8, 0.87]}, "seebeck_mass_in_electron_masses": {"300 K": [1.1, 1.2, 1.4, 1.9], "600 K": [1.5, 1.5, 1.6, 1.9], "900 K": [1.7, 1.7, 1.7, 1.9]}, "highest_power_factor_over_relaxation_time_1e10_W_per_m_K2_s": {"300 K": 12, "600 K": 37, "900 K": 65}, "doping_at_that_power_factor_per_cm3": {"300 K": 5e+20, "600 K": 8e+20, "900 K": 1e+21}, "seebeck_coefficient_at_that_power_factor_microvolt_per_K": {"300 K": 78, "600 K": 116, "900 K": 142}, "with_a_coefficient_of_at_least_100_microvolt_per_K": {"highest_power_factor_over_relaxation_time_1e10_W_per_m_K2_s": {"300 K": 11}, "doping_at_that_power_factor_per_cm3": {"300 K": 3e+20}, "seebeck_coefficient_at_that_power_factor_microvolt_per_K": {"300 K": 101}}, "gap_of_these_bands_eV": 0.49}, "ground_state": {"method": "r²SCAN", "program": "dft", "energy_above_hull_meV_per_atom": 20, "magnetic_order": "none"}, "notes_on_the_results": {"notes": ["The bands are r²SCAN's, corrected by a fit to HSE06's own levels at 52 k-points. Near the edges the fit misses a point that is left out of it by about 15 meV, on average.", "The bands have a gap of 0.49 eV, against next to no gap or overlap in r²SCAN with spin–orbit coupling. HSE06 was made self-consistent on a thin k-mesh, which can widen a narrow gap by about 0.05 eV.", "Within 0.3 eV of their top, the valence bands have maxima at a point near k = (0.08, 0, −0.04) (one valley, with one spin), at Γ (one valley, with one spin, 0.02 eV lower), at a point near k = (0.06, 0, −0.03) (2 valleys, with one spin, 0.04 eV lower), at Γ (one valley, with one spin, 0.07 eV lower) and further off at other points. Here k is in the reciprocal axes of the conventional cell. Near the valence band's top the fit misses one of HSE06's own levels by 35 meV, so a valley there may be only the fit's, and the holes' masses and coefficients may be well off. Valleys with a barrier of under 15 meV between them count as one. Where the coupling parts the spins, a valley that is named for a point may lie beside it.", "If the real crystal has a gap, even HSE06 may leave it too narrow or closed, since the structure was relaxed without one, which can move the bonds that set it.", "The undoped crystal's own electrons and holes change the coefficient by 10 μV/K or more up to 10¹⁸ per cm³ at 600 K and up to 10¹⁹ at 900 K, and the second set's often at heavier doping and lower temperature too. Those values, of which some even have their sign reversed, hang on the gap, and on giving electrons and holes the same relaxation time.", "The highest power factor is sought among the dopings of 10¹⁷ to 10²¹ per cm³ that give the coefficient the carriers' own sign, and leave the Fermi level within 0.5 eV of the gap. At 900 K it is still rising at one of those limits. At 300 K its coefficient is under 100 μV/K in size, so the carriers' own conduction of heat would leave a poor thermoelectric."]}, "run_times": {"this_property": ["r²SCAN+SOC single point with band energies, 9 runs (8 atoms, 288 k-points): from 38 s (bands at 10 k-points) to 95 s (bands at 81 k-points) on 16 vCPUs (AMD EPYC), summing to 9.1 min.", "Gaussian-process model of a hybrid's correction to the bands, 4 runs: 2 to 3 s each on 4 vCPUs (AMD EPYC), summing to 10 s.", "HSE06+SOC single point with band energies, 3 runs (8 atoms, 3×3×3 k-mesh, light settings): from 2.4 min (bands at 12 k-points) to 4.0 min (bands at 18 k-points) on 16 vCPUs (AMD EPYC), summing to 9.0 min.", "BoltzTraP2, band interpolation and Boltzmann transport (8 atoms, 10 bands, 408 irreducible k-points): 22 s on 4 vCPUs (AMD EPYC).", "BoltzTraP2, band interpolation and search for valleys (8 atoms, 10 bands, 408 irreducible k-points): 19 s on 4 vCPUs (AMD EPYC).", "Together these used 4.9 vCPU-hours."]}}